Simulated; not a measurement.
{"formula": "Ba4GdIr3O12", "space_group": "C2/m", "property": "band gap", "method": {"name": "HSE06, without phonons or spin–orbit coupling", "program": "dft", "known_error": "In our one test on a magnet of a 4d or 5d metal HSE06's gap was about 2 eV wider than the measured one, and in 44 magnetic insulators of 3d metals it missed by 0.7 eV on average."}, "notes": ["Whether the gap is direct is judged in the zone of the magnetic cell, which is twice as large as the crystal's primitive cell and folds its bands.", "HSE06 with spin–orbit coupling isn't set up here for magnets.", "Spin–orbit coupling, which is left out, may change this gap.", "The remaining notes are on the crystal's structure and ground state.", "Without a U, r²SCAN can turn an insulating oxide or halide with moments into a metal.", "The magnetic orders were compared without spin–orbit coupling, which is strong on Ir, and can change which is lowest.", "r²SCAN can give a metal moments that are too large, or that the real one lacks, and can choose the wrong order."], "caution": "Some of these results are doubtful; see the notes after them.", "values": {"band_gap_eV": 0.86, "gap_type": "indirect", "least_direct_gap_eV": 0.99, "band_gap_with_spin_orbit_eV": null}, "structure": {"cell": {"a": 10.185, "b": 5.927, "c": 10.513, "beta": 111.17}, "sites": [["Ba", "4i", 0.1284, 0, 0.3881], ["Ba", "4i", 0.2806, 0, 0.8553], ["Gd", "2a", 0, 0, 0], ["Ir", "2d", 0, 0.5, 0.5], ["Ir", "4i", 0.4243, 0, 0.2432], ["O", "4i", 0.233, 0, 0.1152], ["O", "4i", 0.3776, 0, 0.6145], ["O", "8j", 0.026, 0.2631, 0.8598], ["O", "8j", 0.1168, 0.2633, 0.6326]], "relaxed_in": "r²SCAN", "starting_structure": "a guess, made by putting other elements into another crystal's structure, and relaxing or resizing it with learned potentials"}, "ground_state": {"method": "r²SCAN", "program": "dft", "energy_above_hull_meV_per_atom": 0, "band_gap_eV": 0.0, "band_gap_with_spin_orbit_eV": 0.0, "magnetic_order": "antiferromagnetic"}, "notes_on_the_results": {"notes": ["HSE06 can hold up moments and open a false gap in a compound of a 4d or 5d metal that is really a metal, as many ruthenates and molybdates are.", "The structure was relaxed as a metal's, since r²SCAN leaves it no gap."]}, "run_times": {"this_property": ["HSE06 single point with band energies, 3 runs (40 atoms, 30 k-points, spin-polarised): from 2.2 min to 4.3 min (both of those: bands at 11 k-points) on 32 vCPUs (Intel Xeon), summing to 9.5 min.", "PBEsol+U single point, 4 runs (40 atoms, 9 k-points, spin-polarised): 15 to 31 s each on 4 vCPUs, summing to 96 s.", "PBEsol+U search for the lowest filling of the orbitals (40 atoms, 9 k-points, spin-polarised, light settings): 5.7 min on 4 vCPUs (AMD EPYC).", "Together these used 5.5 vCPU-hours."]}}